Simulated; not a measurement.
{"formula": "Ga7AlO12", "space_group": "P-1", "property": "point defect", "of": {"defect": "Cl on O's site", "site": ["O", "2i", 0.197, 0.4721, 0.6954]}, "method": {"name": "r²SCAN supercell at one k-point, searched from several starting structures in PBEsol, relaxed in VASP, given its energies by single points in our DFT code, corrected for its size, and set against HSE06's band edges", "program": "VASP 6.6.1 for the supercells' structures, with our DFT code for their energies, our DFT code for the band edges and the permittivity, and pydefect 0.10.1 for the correction", "known_error": "Twenty donors' levels were 0.15 eV from measured ones on average, but the seven deeper than 0.1 eV were 0.4 off and the worst 1.4; formation energies were 0.5 eV off for Schottky and Frenkel pairs, nearly all in halides, and a like calculation of neutral oxygen vacancies was 0.8 eV off. All those tests but the oxygen vacancies' had VASP's energies for the supercells, and not our DFT code's. The cells weren't relaxed again in our DFT code, which would usually change the energies only slightly."}, "notes": ["The remaining notes are on the crystal's structure and ground state.", "The gap in r²SCAN is typically 20 to 30% too narrow, by our tests."], "caution": "Some of these results are doubtful; see the notes after them.", "values": {"host_band_gap_eV": 4.38, "stable_charges": [1, 0], "further_charges_may_be_stable": true, "transition_levels": [{"charges": "+1/0", "above_valence_band_eV": 4.34, "below_conduction_band_eV": 0.03, "kind": "shallow donor"}], "formation_energy_with_fermi_level_at_valence_band_top_eV": {"+1": -1.89, "0": 2.45}, "formation_energy_with_fermi_level_in_mid_gap_eV": 0.3, "growth_for_these_energies": {"favours_the_defect": "most", "chemical_potentials_from_elements_at_0_K_eV": {"Cl": -1.74, "O": -3.36}, "in_equilibrium_with": ["solid Al₂O₃ from the Materials Project", "solid GaO from our own calculations", "solid GaOCl from the Materials Project"]}}, "structure": {"cell": {"a": 7.48, "b": 7.593, "c": 8.363, "alpha": 72.73, "beta": 75.3, "gamma": 67.4}, "sites": [["Ga", "2i", 0.0273, 0.291, 0.2881], ["Ga", "2i", 0.0935, 0.0899, 0.7048], ["Ga", "2i", 0.1635, 0.6586, 0.0444], ["Ga", "2i", 0.2259, 0.4576, 0.4614], ["Ga", "2i", 0.2768, 0.0415, 0.0368], ["Ga", "2i", 0.3427, 0.8434, 0.4545], ["Ga", "2i", 0.4102, 0.4113, 0.7969], ["Al", "2i", 0.4709, 0.21, 0.2102], ["O", "2i", 0.0376, 0.3103, 0.5267], ["O", "2i", 0.0516, 0.276, 0.0557], ["O", "2i", 0.1235, 0.8831, 0.618], ["O", "2i", 0.1249, 0.8677, 0.1315], ["O", "2i", 0.197, 0.4721, 0.6954], ["O", "2i", 0.2207, 0.4358, 0.2195], ["O", "2i", 0.2924, 0.0622, 0.2753], ["O", "2i", 0.3099, 0.0189, 0.8047], ["O", "2i", 0.3752, 0.6338, 0.3697], ["O", "2i", 0.3802, 0.6229, 0.878], ["O", "2i", 0.4496, 0.2231, 0.4359], ["O", "2i", 0.4619, 0.1936, 0.9779]], "relaxed_in": "r²SCAN", "starting_structure": "an ordered model of a disordered alloy, made by putting other elements into a structure from the Materials Project or the Crystallography Open Database and relaxing it with the learned potential PET-OMat"}, "ground_state": {"method": "r²SCAN", "program": "our DFT code", "energy_above_hull_meV_per_atom": 2, "magnetic_order": "none"}, "notes_on_the_results": {"notes": ["Charges from +1 to −1 were calculated, in a supercell of 120 atoms whose images lie 9.7 Å apart. There, at one mean-value k-point, away from Γ, VASP relaxed ten defect structures with PBEsol, and then, with r²SCAN, the best at each charge that the defect held. A relaxation stops, often at its first step in the second functional, once it is predicted to gain under 4 meV more in the first or 8 meV in the second, and that gain is counted. One that runs out of steps may have up to 50 meV left. The size correction (after Kumagai and Oba) uses a static permittivity of 9.6 to 12.1 by axis. Of three sites it is on the one that is lowest at a charge of +1, by 0.13 and 0.70 eV in PBEsol. Its other charges were started only there, and on another site its levels may differ. Of the twelve sites that O has, only three were calculated.", "Aligned by the mean electrostatic potential, HSE06's valence-band top lies 0.85 eV below r²SCAN's, and its conduction-band bottom 0.31 eV above r²SCAN's, whose gap is 3.21 eV with the supercell's settings. Unless it is said below, a deep level stays put while those edges move, so its depth changes by that edge's shift.", "The formation energies and levels are from single points in our DFT code with r²SCAN, at the same k-point, on the structures that VASP relaxed: the perfect cell's and the defect's at a charge of +1. The elements' energies are our DFT code's too, as the chemical potentials are. The structures, the spins, the orbitals that decide which states count and the band masses are VASP's. So are r²SCAN's own gap and band edges above.", "The level (+1/0) is shallow: no deeper state of its electron was found by a search that began in PBEsol, and a hydrogen-like model with a calculated band mass of 0.28 free-electron masses binds it by roughly 0.035 eV.", "At a charge of +1, it has 3 Ga at 2.32 to 2.38 Å and 1 O at 2.82 Å, where O had 3 Ga at 1.83 to 1.94 Å, and lies 0.4 Å off the site.", "These energies put the crystal 2 meV per atom above its competing phases of other formulas, which is within the functional's error, so it is taken as level with them, which narrows the chemical potentials' range or fixes them.", "At a charge of −1 the extra electrons spread widely from each of the search's usual starting structures that settled in PBEsol, whose conduction band lies too low. So four distorted starting structures were relaxed again at a k-point where that band lies 1.10 eV higher. None gave a settled structure with those electrons localised in the gap. A DX centre isn't ruled out.", "Cl₂ and O₂ are taken as no richer than at 1000 K and 1 bar, and all else is at 0 K. With the Fermi level less than 1.89 eV above the valence-band top its energy is below zero, so it would form until it had pushed the Fermi level back.", "Only the nearest neighbours are listed, so longer bonds may be left out. HSE06 often makes so wide a gap too narrow, by a few tenths of an eV or, in the widest, by over 2 eV, so levels may lie further from one edge or both than is given, and one just inside the true gap may be missed. The edges' error also passes into the formation energies of charged states, and of those with a shallow or localised carrier."]}, "run_times": {"this_property": ["Our DFT code, r²SCAN single point, 3 runs: from 16 s (40 atoms, 3×3×3 k-mesh) to 53 s (120 atoms, 1 k-point) on 4 vCPUs, summing to 1.8 min.", "Our DFT code, HSE06 single point with band energies (40 atoms, 18 k-points, bands at 1 k-point): 4.1 min on 16 vCPUs (AMD EPYC).", "Our DFT code, r²SCAN single point with band energies (40 atoms, 48 k-points, bands at 4 k-points): 19 s on 16 vCPUs (AMD EPYC).", "Our DFT code, r²SCAN DFPT Γ-point phonons, permittivity and Born charges with their ground state (40 atoms, 3×3×3 k-mesh, further k-points of its own for the field's response): 4.3 min on 16 vCPUs (AMD EPYC).", "pydefect, finite-size charge corrections, 9 runs: 2 s each on 4 vCPUs (AMD EPYC), summing to 18 s.", "Its runs, timed or not, include those on the perfect crystal, and any on an element, but not those behind its hull of competing phases."]}}